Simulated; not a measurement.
{"formula": "Sr2SiS4", "space_group": "Ama2", "property": "refractive index and optical absorption", "method": {"name": "r²SCAN+rVV10 by independent particles, moved to HSE06's gap, without excitons, local fields, phonons or spin–orbit coupling", "program": "dft", "known_error": "In our tests on 54 crystals with direct gaps over 1.2 eV, it missed the refractive index measured below the gap by 3% on average, while Abbe numbers were about a quarter too high, and absorption near the edge was often only half the measured."}, "notes": ["Coordinates of k are in the reciprocal axes of the conventional cell.", "The remaining notes are on the crystal's structure and ground state.", "The gap in r²SCAN+rVV10 is typically 20 to 30% too narrow, by our tests."], "caution": "The crystal's structure or ground state is in some doubt; see the notes after the results.", "structure": {"cell": {"a": 9.711, "b": 10.107, "c": 7.089}, "sites": [["Sr", "4a", 0, 0, 0], ["Sr", "4b", 0.25, 0.1861, 0.447], ["Si", "4b", 0.25, 0.2749, 0.9617], ["S", "4b", 0.25, 0.0878, 0.8215], ["S", "4b", 0.25, 0.4232, 0.745], ["S", "8c", 0.0697, 0.2848, 0.1326]], "relaxed_in": "r²SCAN+rVV10", "starting_structure": "a guess, made by putting other elements into another crystal's structure, and relaxing or resizing it with learned potentials"}, "values": {"refractive_index_at_long_wavelengths": 2.12, "electronic_permittivity": 4.51, "refractive_index_at_589_nm": 2.19, "refractive_index_at_589_nm_by_polarisation": {"along a": 2.19, "along b": 2.17, "along c": 2.21}, "birefringence_at_long_wavelengths": 0.036, "birefringence_at_589_nm": 0.039, "abbe_number": 23, "onset_of_direct_absorption_at_1_per_μm_eV": 4.61, "onset_above_band_gap_eV": 0.19, "onset_of_direct_absorption_at_10_per_μm_eV": 4.93, "direct_absorption_at_589_nm_per_μm": 0, "efficiency_of_an_ideal_solar_cell_0.5_μm_thick_by_direct_absorption_percent": 0.0}, "ground_state": {"method": "r²SCAN+rVV10", "program": "dft", "energy_above_hull_meV_per_atom": 26, "magnetic_order": "none"}, "notes_on_the_results": {"notes": ["Every transition is moved up by 0.67 eV, which makes the least direct gap 4.43 eV, as in HSE06. That is also its band gap, to within 0.02 eV.", "The transition across r²SCAN+rVV10's least direct gap, at the zone-boundary point k = (0, 1, 0), is forbidden or nearly so: its Kane energy 2|p|²/m is under 0.01 eV. The first transition at that point whose mean Kane energy is 1 eV or more lies 1.16 eV higher.", "The polarisations' onsets lie close together: their spread, from where one reaches 1 per μm to where all do, is 0.04 eV.", "Up to 11 eV, the mean ε₂, smoothed by 0.1 eV, has peaks of 8.1 at 6.4 eV and 8.4 at 8.0 eV.", "The onsets share the error of HSE06's gap. In our tests on crystals other than halides to which it gave 4 to 6 eV, HSE06 missed 14 measured band gaps by 0.4 eV on average, nearly always too narrow, and 28 edges of absorption by as much, either way.", "The remaining notes are on the crystal's structure and ground state.", "The crystal lies 26 meV per atom above another structure of this formula, one from the Materials Project in space group P2_1/m."]}, "run_times": {"this_property": ["HSE06 single point with band energies (14 atoms, 18 k-points, bands at 8 k-points): 14 s on 16 vCPUs (AMD EPYC).", "r²SCAN+rVV10 single point with independent-particle optics (14 atoms, 48 k-points, 24-point k-mesh for the optics, 132 bands, k·p interpolation between the k-points): 89 s on 4 vCPUs (Intel Xeon).", "r²SCAN+rVV10 single point with independent-particle optics (14 atoms, 48 k-points, 1 k-point for the optics, 53 empty bands): 39 s on 4 vCPUs (Intel Xeon).", "Together these used 12 vCPU-minutes."]}}